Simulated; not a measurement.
{"formula": "KGdSe2", "space_group": "R-3m", "property": "magnetic ordering temperature, exchange couplings and magnons", "method": {"name": "r²SCAN+rVV10 fit to collinear orders' energies, with a classical Monte Carlo", "program": "The DFT code and UppASD 6.0.2", "known_error": "Our tests had too few crystals with such spins to give its error."}, "notes": ["These values belong to the calculated collinear order, which may well not be the real one, and another order would have others.", "The couplings are from the energies of collinear orders, with the relaxed crystal held. 14 runs were made, in cells of up to 16 atoms. The k-meshes have 24 to 49 points.", "The model leaves out anisotropy, which can hold a collinear order against a small gain.", "The Curie–Weiss temperature is much rougher than an ordering temperature, and can have the wrong sign where couplings compete.", "A coupling's neighbours are the number of such pairs that an atom of its first site has, on average.", "With the same couplings, quantum spins S would have mean-field and Curie–Weiss temperatures (S + 1)/S times as large as these classical ones.", "The model leaves out the spins' dipolar energy, which matters where they order at a few kelvin.", "The remaining notes are on the crystal's structure and ground state.", "The gap in r²SCAN+rVV10 is typically 20 to 30% too narrow, by our tests.", "r²SCAN+rVV10 can choose the wrong magnetic order, or give one to a crystal that really has none."], "caution": "Some of these results are doubtful; see the notes after them.", "structure": {"cell": {"a": 4.219, "c": 22.66}, "sites": [["K", "3a", 0, 0, 0], ["Gd", "3b", 0, 0, 0.5], ["Se", "6c", 0, 0, 0.2365]], "relaxed_in": "r²SCAN+rVV10", "starting_structure": "a calculated one from the Alexandria database"}, "values": {"neel_temperature_K": null, "mean_field_temperature_K": null, "curie_weiss_temperature_K": -10, "model_keeps_the_order": false, "magnon_bandwidth_meV": null, "mean_spins_with_what_they_induce_μB": {"Gd": 7.0}, "chief_couplings": [{"pair": "Gd–Gd", "distance_Å": 4.22, "neighbours": 6, "spins": "67% opposed", "J_meV": -0.42}, {"pair": "Gd–Gd", "distance_Å": 8.44, "neighbours": 6, "spins": "67% opposed", "J_meV": -0.03}]}, "ground_state": {"method": "r²SCAN+rVV10", "program": "dft", "energy_above_hull_meV_per_atom": 0, "magnetic_order": "antiferromagnetic"}, "notes_on_the_results": {"notes": ["They are fitted to E = −Σ J e·e over pairs of unit vectors, so a positive J favours parallel spins. There are 4 couplings, out to 8.4 Å, which take in those of longer bonds. Of the couplings, 2 are too small to tell from none, and taken as none. The fit misses the energies by 0.02 meV per spin, where those energies span 1.8 meV per spin. So large a misfit could hide weak couplings that matter, so the results are rough.", "All of one atom's couplings add up to: Gd +0.90 meV. In such a sum each counts as positive where it favours this order. In the model, parallel spins lie 1.8 meV per spin above this order, with the structure held.", "Cooled in UppASD, the model ends in a spiral or canted state, 0.23 meV per spin below this order. That gain is 33.3% of the cooled state's energy. In that state the Gd–Gd pairs at 4.22 Å that are parallel in this order have a mean cosine of −0.50, and the Gd–Gd pairs at 4.22 Å that are opposed in this order have a mean cosine of −0.50.", "In a classical Monte Carlo (UppASD) the cooled state orders at 1.8 K, against 5.2 K in mean field. Since that state isn't the collinear order that was calculated, neither of its temperatures is given as a value. In one direction its order has next to no stiffness, since its layers or chains are hardly coupled or since couplings cancel, and a lone layer or chain of such spins never quite orders. So the Monte Carlo's figure is only an estimate: the temperature at which the order spreads across the finite sample that was simulated, or across one of its layers. Whether and where the real crystal orders would depend on its anisotropy and on quantum fluctuations, which are left out."]}, "run_times": {"this_property": ["r²SCAN+rVV10 single point, 8 runs (16 atoms, 24 k-points, spin-polarised): 5 to 15 s each on 16 vCPUs, summing to 77 s.", "r²SCAN+rVV10 single point, 6 runs (8 atoms, spin-polarised): from 11 s (49 k-points) to 19 s (48 k-points) on 4 vCPUs (Intel Xeon), summing to 89 s.", "UppASD, classical Heisenberg Monte Carlo temperature scan with the model's ground state (4 spins and 24 couplings per cell, supercells of some thousands of spins): 1.9 min on 16 vCPUs (AMD EPYC).", "Together these used 57 vCPU-minutes."]}}